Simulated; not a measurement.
{"formula": "La3Bi5O12", "space_group": "I-43m", "property": "electric field gradients and quadrupole couplings", "method": {"name": "r²SCAN", "program": "dft", "known_error": "In our tests on 74 crystals, 83 quadrupole couplings of various elements lay typically 10% from the measured ones, and within 25% four times in five, though small ones can be far off."}, "notes": ["The gradients are for atoms at rest. Vzz is the tensor's principal value of largest size. A coupling is the size of eQVzz/h, for the isotope's tabulated quadrupole moment Q (Stone, IAEA, INDC(NDS)-0833, 2021, and for Bi arXiv:2503.19488). A site's number counts its element's sites in the structure's order. The gradients are calculated with harder PAW data than usual, which can change the gradients at elements other than Bi by about a tenth.", "Spin–orbit coupling is left out, which can move the gradients at and beside Bi. In our tests it moved some heavy elements' by next to nothing, and Bi's in Bi₂Se₃ by over half.", "The remaining notes are on the crystal's structure and ground state.", "With spin–orbit coupling a gap in r²SCAN is usually too narrow, so it needn't be nearer the real one than the gap without."], "caution": "The crystal's structure or ground state is in some doubt; see the notes after the results.", "structure": {"cell": {"a": 11.355}, "sites": [["La", "12d", 0.25, 0.5, 0], ["Bi", "8c", 0.2446, 0.2446, 0.2446], ["Bi", "12e", 0.2786, 0, 0], ["O", "24g", 0.1032, 0.1032, 0.3884], ["O", "24g", 0.1359, 0.1359, 0.6621]], "relaxed_in": "r²SCAN", "starting_structure": "a guess, made by putting other elements into another crystal's structure, and relaxing or resizing it with learned potentials"}, "values": {"sites": {"La": {"Vzz_1e21_V_per_m2": -14.0, "asymmetry": 0.0, "isotope": "139La", "quadrupole_coupling_size_MHz": 69.5, "highest_NQR_line_MHz": 14.9}, "Bi1": {"Vzz_1e21_V_per_m2": -43.6, "asymmetry": 0.0, "Vzz_axis": "along ⟨111⟩", "isotope": "209Bi", "quadrupole_coupling_size_MHz": 445, "highest_NQR_line_MHz": 74.2}, "Bi2": {"Vzz_1e21_V_per_m2": -56.6, "asymmetry": 0.7, "Vzz_axis": "along ⟨100⟩", "isotope": "209Bi", "quadrupole_coupling_size_MHz": 577, "highest_NQR_line_MHz": 92.3}, "O1": {"Vzz_1e21_V_per_m2": 7.63, "asymmetry": 0.38, "isotope": "17O", "quadrupole_coupling_size_MHz": 4.73, "highest_NQR_line_MHz": 1.38}, "O2": {"Vzz_1e21_V_per_m2": 7.0, "asymmetry": 0.7, "isotope": "17O", "quadrupole_coupling_size_MHz": 4.33, "highest_NQR_line_MHz": 1.2}}}, "ground_state": {"method": "r²SCAN", "program": "dft", "energy_above_hull_meV_per_atom": 0, "magnetic_order": "none"}, "notes_on_the_results": {"notes": ["By Löwdin's projections, Bi1's p orbital along the axis of Vzz holds 0.75 electrons, and the two across it 0.53 each on average; Bi2's p orbital along the axis of Vzz holds 0.82 electrons, and the two across it 0.55 each on average. These counts move charge from anions to cations, so they compare only between sites with like neighbours, and to about 0.03 electron. In our tests such counts followed large changes of a gradient, but not always those of about 10%.", "The remaining notes are on the crystal's structure and ground state.", "The ground state's band edges weren't searched for again with spin–orbit coupling, so its gap with that may be too wide.", "Without spin–orbit coupling, a wide gap in r²SCAN of an oxide of Bi is typically within about 10% of the measured edge of absorption."]}, "run_times": {"this_property": ["r²SCAN single point with electric field gradients (40 atoms, 4×4×4 k-mesh, 800 eV cutoff): 34 s on 16 vCPUs (AMD EPYC).", "r²SCAN single point (40 atoms, 4×4×4 k-mesh): 25 s on 16 vCPUs (AMD EPYC).", "Together these used 16 vCPU-minutes."]}}